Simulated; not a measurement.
{"property": "capture of carriers at a defect's level", "host": "α-Al₂O₃", "formula": "Al2O3", "space_group": "R-3c", "defect": "Cl on a site of O next to an interstitial H", "symbol": "Cl_O–H_i", "level": "(+2/+1)", "method": "Every value is calculated by DFT, and not measured, in our plane-wave PAW DFT code. Each is under its method's name: the screened hybrid HSE06; DD-r²SCAN, which is r²SCAN with a share of 1/ε∞ = 0.322 of unscreened exact exchange; the middle-range hybrid HISS; or plain r²SCAN, whose gap is too narrow. The cell has 190 sites, on r²SCAN's lattice, with one mean-value k-point and smooth cutoffs centred on 510 eV (HSE06 and HISS) and 540 eV (DD-r²SCAN and r²SCAN). Each charge's start came from a search of many sites, shapes and spins in r²SCAN and HSE06, on an earlier build. HSE06 relaxed those starts. To find two states that a downhill path joins, one charge's structure is then given the other charge and relaxed. Each method relaxed both states at those spins, and followed each along the line through the minima, with closed shells kept unpolarised. Lower electronic states were searched for at both minima's structures, and not at the other points. The points take a looser SCF tolerance than the default, which moved a test's energy by under 0.2 meV. Where the carrier leaves its orbital on the defect, the difference of the two curves is extended as a straight line. Levels have Kumagai and Oba's correction (Phys. Rev. B 89, 195205), and count from that method's own band edges. The ions beyond the cell are added, as a second vibration that a point charge displaces, to the relaxation energies, Huang–Rhys factors, light, barriers and cross-sections. Cross-sections follow Alkauskas, Yan and Van de Walle (Phys. Rev. B 90, 075202), on each method's anharmonic curves. All take HSE06's electron–phonon coupling with the bands within 26 meV of the edge, uncorrected for the cell's charge, and a point charge's Sommerfeld factor at HSE06's harmonic mean mass. That analysis is by our own code. There is no spin–orbit coupling, dispersion term, vibrational entropy or narrowing of the gap by vibrations.", "lab_check": {"result": "This kind missed most of the marks that were set before it was compared with measurements. Only its levels passed. The figures are HSE06's, mostly for Si, Ge and GaN, and no gate oxide or silicon nitride was checked.", "levels": "Passed in HSE06 and DD-r²SCAN, and missed in the other two. 55 of 57 were found, and missed by 0.13 eV on average (10% of the gap), and by up to 0.67. DD-r²SCAN's missed by 0.13, HISS's by 0.18 and r²SCAN's by 0.28. Differences within a host missed by 0.14 eV, which is 90% of their mean size, though those over 0.2 eV had the right sign in 93% of pairs. The only three in oxides (Ga₂O₃ and ZnO) were all about 0.4 eV too shallow (34 to 71% of their depth). HSE06's gaps of GaN and AlN are 8% too narrow, and the other hybrids' 5 to 16% too wide. Oxides' gaps may be further off.", "relaxation_energies": "Missed. 20 were too large by 0.17 eV on average (53% of the measured mean), as an offset and not a factor, and the other hybrids' were larger still. In GaN about 0.07 eV of that comes from how the measured ones are defined. Changes within a host were good to 28%, and those over 0.1 eV had the right sign in 96% of pairs. Ten phonon energies were 37% too low, largely as they leave out the ions beyond the cell.", "light": "Missed. All 16 energies were too low, by 0.45 eV on average (17%; DD-r²SCAN's missed by 12% and HISS's by 11%) and by up to 1.3 in ZnO, though changes over 0.2 eV within a host all had the right sign. Ten widths in GaN were within 11% on average, but their order was unreliable.", "cross_sections": "Missed badly. 30 of 44 got a value. The 16 that release under three times their relaxation energy were off by a median factor of 10, and by up to 10⁵. The other 14 were off by a median factor of about 6,000, and by up to 10¹⁰ or more, nearly all too low, as were all 7 at attractive centres.", "barriers": "Missed. The cross-sections' own had a value for only 11, which missed by 0.02 eV on average, or as much as their size. Of the 16 classical barriers on the curves, 8 were under 0.1 eV, and the rest were 0.12 to 2.3 eV. So a high barrier or a small cross-section here doesn't show that the real capture is slow."}, "known_error": "A random sample, of 69 levels of 25 defects, was repeated in HSE06 in a cell about twice as large, at one k-point. In gaps over 2 eV the levels moved by 0.3% of the gap on average, the relaxation energies by 1.5% of their mean and the barriers by 5% of theirs. In narrower gaps those were 1.3%, 7% and 27%, the last mostly in a few cases. Cross-sections typically moved under twofold, but at worst by over 10⁵ (in Ge). By the later, fuller set of those repeats, about one in nine distances between the minima, and one in seven Huang–Rhys factors, moved by 10% or more. Searching 26 crossings in all coordinates changed their barriers by about 20% of their mean, and lowered 5 by over 0.1 eV. In a small cell, VASP's HSE06 repeated 172 sums of the two relaxation energies to 0.3% of their mean in the wider gaps, and to 0.5% in the narrower. In one more it ended in another electronic state, and was 55% higher. A barrier that rests on an extended curve is rough. Searching 61 defects again, with three times the random moves, found a lower state at 7 of their 183 stable charges (4%).", "definitions": "Q is the mass-weighted distance along the straight line from the higher charge's minimum (x = 0) to the lower's (x = 1). A charge's relaxation energy is its energy at the other's structure above its own minimum. Its phonon energy is from the cell's curvature along Q about that minimum, and its Huang–Rhys factor counts the phonons in its relaxation. A barrier on the curves is the least classical energy at which the two states meet, with the carrier at its band's edge. Tunnelling or a crossing off the line can make a real activation energy far lower, and a repulsive centre's field adds to it. Marcus's is (released − λ)²/4λ, for the mean relaxation energy λ, where the two are within twofold. A capture is inverted if it releases more than the final charge's relaxation energy. Light's energies are vertical ones, between the level and that band's edge. They're given where they lie in the gap and both charges keep the carrier on the defect, and don't show that it glows. A width is at half height, for a Gaussian. It takes one vibration along the line for all those in the cell, and so is narrower than they would give wherever soft and stiff ones both take part. A cross-section is for direct capture by many phonons alone, into one final structure, and is the coefficient over √(3kT/m), with the density-of-states mass. It leaves out capture through excited or hydrogen-like states, other vibrations, Auger capture and light, so a real one can be far larger. The carrier is taken to be in its band, though many oxides trap holes by themselves. A host's atom between the sites, with an empty site beside it, has sometimes just swung aside by about 1 Å, with its bonds whole. A small v is a vacancy.", "notes_with_values_in_HSE06_unless_they_name_another_method": ["Some of these results are doubtful; see the notes after them."], "band_gap_eV": {"HSE06": 8.11, "DD-r²SCAN": 10.15, "HISS": 9.45, "r²SCAN": 7.15}, "level_above_valence_band_eV": {"HSE06": 5.75, "DD-r²SCAN": 6.8, "HISS": 6.49, "r²SCAN": 4.76}, "distance_between_the_minima_u½Å": {"HSE06": 2.48, "DD-r²SCAN": 2.49, "HISS": 2.48, "r²SCAN": 2.47}, "longest_move_of_an_atom_Å": {"HSE06": 1.02, "DD-r²SCAN": 1.01, "HISS": 1.01, "r²SCAN": 1.02}, "part_of_each_relaxation_energy_from_ions_beyond_the_cell_eV": 0.39, "states": [{"charge": 2, "net_spin_μB": 0, "structure_in_HSE06": "One H lies between the sites, with 1 O at 0.99 Å. One Cl lies on a 4-fold site of O, with 4 Al at 2.14 to 2.29 Å and 8 O at 2.66 to 2.76 Å. Those two atoms are 3.20 Å apart. Only an atom's twelve nearest neighbours are counted, and others may be as near as the last.", "relaxation_energy_eV": {"HSE06": 4.49, "DD-r²SCAN": 4.88, "HISS": 4.96, "r²SCAN": 4.14}, "phonon_energy_meV": {"HSE06": 138, "DD-r²SCAN": 145, "HISS": 145, "r²SCAN": 135}, "Huang_Rhys_factor": {"HSE06": 33.0, "DD-r²SCAN": 35.0, "HISS": 35.0, "r²SCAN": 31.0}}, {"charge": 1, "net_spin_μB": 1, "structure_in_HSE06": "One H lies between the sites, with 2 Al at 1.83 to 1.93 Å and 6 O at 2.00 to 2.09 Å. One Cl lies on a 4-fold site of O, with 4 Al at 2.14 to 2.26 Å and 8 O at 2.66 to 2.76 Å. Those two atoms are 3.64 Å apart. Only an atom's twelve nearest neighbours are counted, and others may be as near as the last.", "relaxation_is_a_rough_one_from_an_extended_curve_in": "HSE06, DD-r²SCAN, HISS and r²SCAN", "relaxation_energy_eV": {"HSE06": 4.42, "DD-r²SCAN": 4.58, "HISS": 4.62, "r²SCAN": 4.37}, "phonon_energy_meV": {"HSE06": 64, "DD-r²SCAN": 65, "HISS": 66, "r²SCAN": 65}, "Huang_Rhys_factor": {"HSE06": 66.0, "DD-r²SCAN": 68.0, "HISS": 68.0, "r²SCAN": 65.0}}], "electron_capture": {"reaction": "Cl_O–H_i(+2) + e⁻ → Cl_O–H_i(+1)", "centre": "attractive", "energy_released_eV": {"HSE06": 2.37, "DD-r²SCAN": 3.35, "HISS": 2.96, "r²SCAN": 2.39}, "barrier_rests_on_an_extended_curve_in": "HSE06, DD-r²SCAN, HISS and r²SCAN", "Marcus's_barrier_eV": {"HSE06": 0.24, "DD-r²SCAN": 0.1, "HISS": 0.18, "r²SCAN": 0.2}, "absorbed_light_that_frees_the_carrier_eV": {"HSE06": 6.86, "DD-r²SCAN": 8.23, "HISS": 7.91, "r²SCAN": 6.52}, "doubts_on_the_cross_section": "An attractive centre often captures much faster through its hydrogen-like states.", "direct_multiphonon_cross_section_at_300_K_cm²": {"HSE06": 2.8e-17, "DD-r²SCAN": 1.1e-14, "HISS": 7.2e-16, "r²SCAN": 4.1e-17}, "its_range_among_the_hybrids_in_decades": 2.6, "in_HSE06": {"coupling_eV_per_u½Å": 0.053, "coupling_taken_at": "Cl_O–H_i(+1)", "Sommerfeld_factor_at_300_K": 20.0, "coefficient_at_300_K_cm³_per_s": 5.3e-10, "cross_section_cm²": {"150 K": 4.4e-17, "450 K": 4.5e-17}, "its_activation_energy_near_300_K_eV": 0.0}}, "hole_capture": {"reaction": "Cl_O–H_i(+1) + h⁺ → Cl_O–H_i(+2)", "centre": "repulsive", "energy_released_eV": {"HSE06": 5.75, "DD-r²SCAN": 6.8, "HISS": 6.49, "r²SCAN": 4.76}, "barrier_on_the_curves_eV": {"HSE06": "not found, as the level stops moving", "DD-r²SCAN": "not found, as the level stops moving", "HISS": "not found, as the level stops moving", "r²SCAN": "not found, as the level stops moving"}, "Marcus's_barrier_eV": {"HSE06": 0.09, "DD-r²SCAN": 0.23, "HISS": 0.15, "r²SCAN": 0.02}, "emitted_light_eV": {"HSE06": 1.26, "DD-r²SCAN": 1.92, "HISS": 1.53, "r²SCAN": 0.63}, "no_cross_section": "The curves give none."}, "agreement_between_methods": {"the_level_lies": {"in the gap's upper half": "HSE06, DD-r²SCAN, HISS and r²SCAN"}, "the_electron's_capture_is": {"not inverted": "HSE06, DD-r²SCAN, HISS and r²SCAN"}, "the_hole's_capture_is": {"inverted": "HSE06, DD-r²SCAN, HISS and r²SCAN"}, "range_of_λ_among_the_hybrids_as_percent_of_its_mean": 7}, "atoms_in_HSE06": {"orbital_that_takes_the_carrier": "By Löwdin's projections at x = 0.44 and one k-point, which can make like atoms differ, it has 46% on H1 (mostly s), 19% on O1 (mostly p) and 7% on O2 (mostly p), and 1% on the half of the atoms that is furthest from the defect.", "bonds_and_near_distances_that_change_most_Å_from_+2_to_+1": ["O1–H1 0.988 → 2.039", "Al3–O1 2.337 → 1.987", "Al2–H1 2.127 → 1.831", "Al1–O1 2.237 → 1.997", "Al2–O5 1.868 → 2.038", "O2–Al7 2.075 → 1.947"], "columns": "atom | place at x = 0, in Å from the defect's middle | move to x = 1, in Å | moments at x = 0 and 1, in μB | Bader charges likewise", "nearest_atoms": ["H1 | -0.07 -0.54 -1.50 | 0.94 -0.30 -0.25 | 0.00 0.39 | 0.61 -0.09", "Cl1 | 0.07 0.54 1.50 | 0.01 0.02 0.01 | 0.00 0.00 | -0.92 -0.93", "O1 | -0.62 -0.84 -0.74 | -0.22 0.11 0.09 | 0.00 0.07 | -1.53 -1.69", "O2 | 0.12 0.58 -2.76 | 0.02 0.09 -0.09 | 0.00 0.06 | -1.70 -1.71", "Al1 | -1.62 0.62 -2.12 | 0.11 -0.08 0.07 | 0.00 0.01 | 2.58 2.59", "Al2 | 1.07 -1.01 0.22 | -0.15 0.05 -0.15 | 0.00 0.08 | 2.58 2.57", "O3 | -0.03 -2.23 -2.83 | -0.02 -0.02 -0.01 | 0.00 0.07 | -1.72 -1.70", "Al3 | -1.85 0.67 0.56 | 0.04 -0.10 -0.05 | 0.00 0.00 | 2.57 2.57", "Al4 | 1.01 2.19 2.52 | 0.01 0.00 0.01 | 0.00 0.00 | 2.58 2.57", "Al5 | 0.98 -0.90 3.03 | 0.00 -0.01 -0.05 | 0.00 0.00 | 2.58 2.58", "Al6 | -1.52 -2.31 -1.55 | 0.00 0.08 0.04 | 0.00 0.01 | 2.59 2.59", "O4 | 1.79 0.49 -0.63 | 0.03 0.07 0.01 | 0.00 0.07 | -1.71 -1.70", "O5 | 2.37 -0.84 1.56 | -0.03 -0.01 -0.03 | 0.00 0.00 | -1.72 -1.71", "O6 | 1.67 -2.40 -0.67 | 0.00 -0.02 0.03 | 0.00 0.06 | -1.73 -1.72", "O7 | 2.53 -0.96 -2.81 | 0.04 0.01 -0.02 | 0.00 0.06 | -1.72 -1.71", "Al7 | 0.89 1.92 -4.14 | 0.00 0.00 0.00 | 0.00 0.00 | 2.59 2.59"]}, "curves_in_HSE06": {"columns": "x | Q in u½Å | the cell's energy in eV above its own minimum, of Cl_O–H_i(+2) | of Cl_O–H_i(+1). Brackets mark a point that the curve leaves out, as one charge's electrons are changing their state there or before it, and a dash one that wasn't obtained.", "points": ["-0.44 | -1.09 | 2.355 | (4.500)", "-0.30 | -0.73 | 1.338 | (3.492)", "-0.19 | -0.47 | 0.595 | (2.751)", "-0.10 | -0.25 | 0.171 | (2.325)", "0.00 | 0.00 | 0.000 | (2.138)", "0.11 | 0.27 | 0.175 | (2.232)", "0.22 | 0.55 | 0.617 | (2.159)", "0.33 | 0.82 | 1.204 | 1.652", "0.44 | 1.10 | 1.835 | 1.111", "0.56 | 1.38 | 2.443 | 0.675", "0.67 | 1.65 | 2.987 | 0.360", "0.78 | 1.93 | 3.445 | 0.153", "0.89 | 2.20 | 3.813 | 0.037", "1.00 | 2.48 | 4.097 | 0.000", "1.21 | 3.01 | 4.457 | 0.135", "1.45 | 3.59 | 4.710 | 0.620", "1.67 | 4.12 | 4.947 | 1.437", "1.87 | 4.63 | 5.322 | 2.620"]}, "host_crystal": {"primitive_cell_Å": ["-4.7596 0.0000 0.0000", "2.3798 -4.1219 0.0000", "-2.3798 1.3740 4.3321"], "supercell_matrix": [[-2, -3, -1], [0, 2, -1], [3, 0, -1]], "nearest_image_Å": 12.7, "means_over_directions_in_r²SCAN": {"optical_permittivity": 3.1, "static_permittivity": 10.1, "mean_longitudinal_optical_phonon_meV": 108}, "masses_of_one_band_and_valley_in_HSE06": {"electron": {"density_of_states": 0.38, "harmonic_mean": 0.38}, "hole": {"density_of_states": 2.1, "harmonic_mean": 0.9}}}, "notes_on_the_results": {"notes_with_values_in_HSE06_unless_they_name_another_method": ["This Cl_O–H_i(+2) lies 0.58 eV above the lowest that was found at that charge, and so is metastable. The level between the two charges' lowest states is at 6.32 eV from the valence band's edge.", "Cl_O–H_i(+1) is never the lowest charge (a negative U), by at least 1.11 eV: +2 and 0 are equal at 5.21 eV from the valence band's edge.", "In HSE06, DD-r²SCAN, HISS and r²SCAN the level stops moving along the line before it reaches the valence band. An excited state, which an extended curve may follow, or other motions could still take it there, so this doesn't show that holes are captured slowly.", "In HSE06, DD-r²SCAN, HISS and r²SCAN an atom moves by over 0.6 Å, so one straight vibration describes the change only roughly."]}, "run_times": ["HSE06 relaxation and search for lower electronic states in our DFT code, 4 runs (191 atoms): 20 to 26 s each on one H100.", "HSE06 in our DFT code: both charges' relaxations, the points of both curves, and the searches for lower electronic states (191 atoms): 175 s on one H100.", "HSE06 relaxation of the perfect supercell, and band edges in the primitive cell, in our DFT code (190 atoms): 22 s on one H200.", "HSE06 electron–phonon couplings with the band edges in our DFT code (191 atoms): 76 s on one H100.", "DD-r²SCAN in our DFT code: both charges' relaxations, the points of both curves, and the searches for lower electronic states (191 atoms): 270 s on one H100.", "DD-r²SCAN relaxation of the perfect supercell, and band edges in the primitive cell, in our DFT code (190 atoms): 14 s on one H200.", "HISS in our DFT code: both charges' relaxations, the points of both curves, and the searches for lower electronic states (191 atoms): 260 s on one H100.", "HISS relaxation of the perfect supercell, and band edges in the primitive cell, in our DFT code (190 atoms): 28 s on one H200.", "r²SCAN in our DFT code: both charges' relaxations, the points of both curves, and the searches for lower electronic states (191 atoms): 788 s on 32 vCPUs (AMD EPYC 9755).", "r²SCAN relaxation of the perfect supercell, and band edges in the primitive cell, in our DFT code (190 atoms): 12 s on 32 vCPUs (AMD EPYC)."]}